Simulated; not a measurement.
{"formula": "CrAl5", "space_group": "R-3c", "property": "magnetic moments under pressure", "method": {"name": "r²SCAN, from cells of slightly less and more volume with the shape and atoms relaxed, at 0 K", "program": "dft", "known_error": "In our tests of r²SCAN on three strongly magnetic metals, the net moment's fall with pressure was within 12% of the measured one in two of them, but three times too small in YFe₂, and in 29 crystals whose d ln m/d ln V was 1 or more, another meta-GGA found no magnetic order in half, and typically differed by a factor of two in the rest."}, "notes": ["The remaining notes are on the crystal's structure and ground state.", "r²SCAN puts the magnetic metals Cr, Fe and Co too low in energy beside many of their compounds, so one that has been made can seem unstable, most of all where that element is among its competing phases.", "r²SCAN can give a metal moments that are too large, or that the real one lacks, and can choose the wrong order."], "values": {"log_moment_slope_with_log_volume": 5.88, "hydrostatic_bulk_modulus_GPa": 78.0}, "structure": {"cell": {"a": 4.834, "c": 26.26}, "sites": [["Cr", "6b", 0, 0, 0], ["Al", "12c", 0, 0, 0.1684], ["Al", "18e", 0.3435, 0, 0.25]], "relaxed_in": "r²SCAN", "starting_structure": "a guess, made by putting other elements into another crystal's structure, and relaxing or resizing it with learned potentials"}, "ground_state": {"method": "r²SCAN", "program": "dft", "energy_above_hull_meV_per_atom": 50, "magnetic_order": "antiferromagnetic"}, "notes_on_the_results": {"notes": ["With 2% less and more volume (steps of 0.02 in ln V), and the shape and atoms relaxed, in the same magnetic order, the pressure changes by +1.89 and −1.23 GPa, which is a bulk modulus of 78.0 GPa. Each 1% of volume changes a by 0.28% and c by 0.43%.", "The integral of the spin density's size, which is 0.44 μB per atom, changes by −9.56% when squeezed and by +13.94% when stretched, so d ln m/d ln V is 5.88."]}, "run_times": {"this_property": ["r²SCAN relaxation in a fixed cell, 7 runs (12 atoms, 500 k-points, spin-polarised): from 14 s to 26 s (both of those: 3 steps) on 16 vCPUs, summing to 2.2 min."]}}